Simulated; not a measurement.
{"formula": "MoOF", "space_group": "C2/m", "property": "band gap and magnetic moments under pressure", "method": {"name": "r²SCAN+U+rVV10 (U = 2.7 eV on Mo), from cells of slightly less and more volume with the shape and atoms relaxed, at 0 K", "program": "our DFT code", "known_error": "In our tests of r²SCAN on nine mostly stiff crystals without moments, the gap's dE/d ln V was on average 1.0 eV from the measured one and its dE/dP 7 meV per GPa, though a soft crystal's error per GPa can be many times that, and those tests say nothing of a magnet's slopes."}, "notes": ["Its molecules, chains or layers are only weakly bound to one another, so the modulus, and any slope per GPa, is rough.", "The remaining notes are on the crystal's structure and ground state.", "In r²SCAN+U, our DFT code puts Mo₂O₃, of which our lists have no measured sample, 0.2 eV per Mo below a mixture of Mo and MoO₂, with the metal at its fitted energy. VASP, whose U acts on other orbitals, puts it 0.1 eV above. So the energy of a reaction in which trivalent Mo changes its valence is unsure by a few tenths of an eV per Mo, which can bear on the energy above the hull.", "r²SCAN+U+rVV10 can choose the wrong magnetic order, or give one to a crystal that really has none."], "caution": "Some of these results are doubtful; see the notes after them.", "values": {"gap_slope_with_pressure_meV_per_GPa": -8.4, "gap_slope_with_log_volume_eV": 0.33, "least_direct_gap_slope_with_log_volume_eV": 0.77, "log_moment_slope_with_log_volume": 0.15, "hydrostatic_bulk_modulus_GPa": 38.8}, "structure": {"cell": {"a": 9.784, "b": 3.331, "c": 5.854, "beta": 127.28}, "sites": [["Mo", "4i", 0.24, 0, 0.2589], ["O", "4i", 0.365, 0, 0.6938], ["F", "4i", 0.1368, 0, 0.7994]], "relaxed_in": "r²SCAN+U+rVV10 (U = 2.7 eV on Mo)", "starting_structure": "a calculated one from the Alexandria database"}, "ground_state": {"method": "r²SCAN+U+rVV10", "program": "our DFT code", "energy_above_hull_meV_per_atom": 194, "band_gap_eV": 2.94, "magnetic_order": "antiferromagnetic"}, "notes_on_the_results": {"notes": ["With 2% less and more volume (steps of 0.02 in ln V), and the shape and atoms relaxed, in the same magnetic order, the pressure changes by +0.84 and −0.71 GPa, which is a bulk modulus of 38.8 GPa. Each 1% of volume changes a by 0.57%, b by 0.02% and c by 0.01%, and the angles too.", "The r²SCAN+U+rVV10 gap changes by −8 meV when squeezed and by +5 meV when stretched, so dE/d ln V is 0.33 eV and dE/dP is −8.4 meV per GPa.", "The least direct gap changes by −16 meV when squeezed and by +15 meV when stretched, so its dE/d ln V is 0.77 eV and its dE/dP is −20.0 meV per GPa.", "The integral of the spin density's size, which is 0.99 μB per atom, changes by −0.32% when squeezed and by +0.27% when stretched, so d ln m/d ln V is 0.15.", "A slope of under 1 eV in the volume is within the method's error, so even its sign is unsure.", "The remaining notes are on the crystal's structure and ground state.", "Another structure of this formula, one built by analogy with a form of CrOF, in space group P2_1/c, lies 122 meV per atom below the crystal.", "A U works against bonds between atoms of Mo or W, and favours moments in their place. In this crystal, atoms of Mo or W have moments, and their polyhedra share edges or faces. Not all such neighbours really bond. But if these do, their moments, their couplings and the gap may be false, and a form with shorter bonds may be more stable. An oxide may also seem much more stable than it is: of 36 with such moments, the U lowered the energy above the hull in 28, and by over 100 meV per atom in 11.", "The gap in r²SCAN+U+rVV10 may be too narrow, but a U on Mo or W can also open a gap in a crystal that is really a metal."]}, "run_times": {"this_property": ["Our DFT code, r²SCAN+U+rVV10 relaxation in a fixed cell, 7 runs (12 atoms, 240 k-points, spin-polarised): from 16 s (1 step) to 31 s (5 steps) on 16 vCPUs (Intel Xeon), summing to 2.7 min.", "Our DFT code, r²SCAN+U+rVV10 single point with band energies, 3 runs (12 atoms, 240 k-points, bands at 75 k-points, spin-polarised): 13 to 15 s each on 16 vCPUs (Intel Xeon), summing to 42 s.", "Together these used 55 vCPU-minutes."]}}